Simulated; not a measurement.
{"formula": "NaErS2", "space_group": "R-3m", "property": "large polarons", "method": {"name": "r²SCAN, by Fröhlich's model and Feynman's solution of it, from the band masses, the Born charges and the vibrations at Γ", "program": "our DFT code", "known_error": "In our tests on six simple semiconductors and halides, the electrons' coupling lay within 20% of the value that follows from measurements in five (listed by Devreese, arXiv:cond-mat/0004497) and was half of it in CuCl (whose measured phonon we took from memory), and holes, edges of d or f bands and compounds of Pb, Bi or Po weren't tested; none of those tests used our PAW files with 4f in the core."}, "notes": ["With 4f held in the core, the band edges are those of the other electrons, and the real crystal may have a 4f level between them.", "Masses are in electron masses, at the polar phonons' energy from each band edge, and α is the Fröhlich coupling. The model leaves out short-range forces, which can trap a carrier whatever its α.", "Here k is in the reciprocal vectors of the cell that is given.", "The remaining notes are on the crystal's structure and ground state.", "Er is calculated as trivalent, with its 4f electrons held in the core, so their moment and levels are left out. Its PAW file is pslibrary's, regenerated with an added f projector that was set by agreement with VASP.", "The gap in r²SCAN is usually too narrow, but the 4f levels that are left out, above all Pr's and Tb's, can really lie inside a wide gap, and make the real one narrower still."], "caution": "The crystal's structure or ground state is in some doubt; see the notes after the results.", "structure": {"cell": {"a": 3.931, "c": 19.821}, "sites": [["Na", "3a", 0, 0, 0], ["Er", "3b", 0, 0, 0.5], ["S", "6c", 0, 0, 0.2421]], "relaxed_in": "r²SCAN", "starting_structure": "a measured one from the Crystallography Open Database"}, "values": {"electron_frohlich_coupling": 1.87, "electron_polaron_binding_meV": 73, "electron_polaron_mass_m_e": 0.8, "hole_frohlich_coupling": 2.24, "hole_polaron_binding_meV": 87, "hole_polaron_mass_m_e": 1.5, "mean_longitudinal_polar_phonon_meV": 38}, "ground_state": {"method": "r²SCAN", "program": "our DFT code", "energy_above_hull_meV_per_atom": 0, "magnetic_order_without_4f_moments": "none"}, "notes_on_the_results": {"notes": ["ε∞ is 4.76 and ε₀ is 12.3, and 1/ε∞ − 1/ε₀, as a mean over directions, is 0.128. The longitudinal polar modes that screen most lie at about 39 meV.", "Electrons, at the zone-boundary point k = (0, 0.5, 1): the conductivity mass is 0.52, and α uses ⟨√m⟩² = 0.59. Summed over the polar modes, α is 1.87, and with a mean phonon of 38 meV the length √(ħ/2mω) is 13.0 Å. The polaron is bound by 72.7 meV, and its mass is 0.80. With the band's anisotropy, the coupling is taken to add to the polaron's mass as α = 2.15 would in a round band. By direction and band, the masses run from about 0.32 to 1.8 or more, so one mass stands for them only roughly.", "Holes, at Γ: the conductivity mass is 0.86, and α uses ⟨√m⟩² = 0.84, over 2 bands. Summed over the polar modes, α is 2.24, and with a mean phonon of 38 meV the length √(ħ/2mω) is 10.9 Å. The polaron is bound by 87.3 meV, and its mass is 1.5. With the band's anisotropy, the coupling is taken to add to the polaron's mass as α = 2.64 would in a round band. The bands' mixing, which is left out, would make the polaron heavier. By direction and band, the masses run from about 0.24 to 3.6 or more, so one mass stands for them only roughly.", "The remaining notes are on the crystal's structure and ground state.", "Learned potentials relaxed some other structures of this formula and put them higher, and DFT didn't calculate them, so one may still be lower."]}, "run_times": {"this_property": ["Our DFT code, r²SCAN DFPT Γ-point phonons, permittivity and Born charges with their ground state (4 atoms, 108 k-points, 256-point k-mesh for the field's response in a reduced basis, 400-point k-mesh for the sum of the electric susceptibility): 86 s on 4 vCPUs (AMD EPYC).", "Our DFT code, r²SCAN single point with band energies, 2 runs (4 atoms, 108 k-points): 6 s (bands at 56 k-points) and 7 s (bands at 98 k-points) on 4 vCPUs (AMD EPYC).", "Together these used 6.6 vCPU-minutes."]}}